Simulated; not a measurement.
{"formula": "FePdPt2", "space_group": "R3m", "property": "magnetic ground state among collinear orders", "method": {"name": "r²SCAN", "program": "dft", "known_error": "On metals of V to Ni other than oxides and halides in our tests, it told rightly whether a magnet has a net moment or is an antiferromagnet in 82 of 96, made strong magnets' net moments 14% too large on average, and gave moments to 13 of 22 that have no magnetic order. Its competing phases and elements may have used any of our builds. Put on one zero, their energies agreed within 0.13 meV per atom in nine of ten, but about one magnetic run in fifty ended in another state."}, "notes": ["The moments are spins alone, and a site's is that within a sphere whose radius is about 0.4 of its atom's shortest bond.", "A label such as Pt1 counts that element's sites, in the structure's order.", "The values with spin–orbit coupling rest on a further run, with no atom moved and the spins started along c. All the others leave it out.", "Moments that are too large can reverse the polarisation's sign, as they do in iron.", "r²SCAN puts the magnetic metals Cr, Fe and Co too low in energy beside many of their compounds, so one that has been made can seem unstable, most of all where that element is among its competing phases.", "In our tests r²SCAN made most magnetic metals' net moments too large, a few by over half. A weak moment can be several times too large, and even a large one may not be real."], "caution": "Some of these results are doubtful; see the notes after them.", "values": {"magnetic_order": "ferromagnetic", "kind_of_order_is_decided_in_this_method": true, "net_moment_μB_per_formula_unit": 4.18, "magnetisation_T": 0.83, "site_moments_μB": {"Fe": 3.29, "Pd": 0.28, "Pt1": 0.36, "Pt2": 0.36}, "spin_polarisation_at_fermi_level_percent": -49, "with_spin_orbit": {"sizes_of_spin_moments_μB": {"Fe": 3.27, "Pd": 0.27, "Pt": 0.34}, "net_spin_moment_μB_per_formula_unit": 4.11}, "without_it_on_the_same_k_points": {"sizes_of_spin_moments_μB": {"Fe": 3.29, "Pd": 0.29, "Pt": 0.36}, "net_spin_moment_μB_per_formula_unit": 4.19}, "list_of_orders": [{"order": "parallel spins", "energy_meV_per_magnetic_atom": 0}, {"order": "spins opposed in none of the Fe–Fe pairs at 2.75 Å, none at 4.76 Å and all at 9.05 Å", "energy_meV_per_magnetic_atom": 9.2}, {"order": "spins opposed in 1/3 of the Fe–Fe pairs at 2.75 Å, 2/3 at 4.76 Å and 5/6 at 9.05 Å", "energy_meV_per_magnetic_atom": 120}, {"order": "spins opposed in 1/3 of the Fe–Fe pairs at 2.75 Å, 2/3 at 4.76 Å and 1/6 at 9.05 Å", "energy_meV_per_magnetic_atom": 125}]}, "structure": {"cell": {"a": 2.752, "c": 26.713}, "sites": [["Fe", "3a", 0, 0, 0], ["Pd", "3a", 0, 0, 0.1667], ["Pt", "3a", 0, 0, 0.4113], ["Pt", "3a", 0, 0, 0.5887]], "relaxed_in": "r²SCAN", "starting_structure": "a calculated one from the Alexandria database"}, "ground_state": {"method": "r²SCAN", "program": "dft", "energy_above_hull_meV_per_atom": 70}, "notes_on_the_results": {"notes": ["By their coarse meshes of k-points, the list's energies can be several meV off.", "The polarisation is averaged over about 0.1 eV, and is negative since it favours the minority spin.", "The crystal lies 70 meV per atom above another structure of this formula, one built by analogy with a form of FeNiPt₂, in space group P4/mmm.", "This is the lowest state found from nine collinear starts. The list's distances and energies, per Fe, are from rougher runs with fewer k-points, on the structure relaxed from parallel spins. With the full k-points, and relaxed only where that promised a gain, the best other state lies 11.9 meV per Fe higher. The list leaves out further states, from +219 up."]}}